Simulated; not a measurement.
{"formula": "Ti2Cu3", "space_group": "P4/nmm", "property": "magnetic ground state among collinear orders", "method": {"name": "r²SCAN", "program": "dft", "known_error": "On metals with no moment on V to Ni or in an f shell in our tests, it told rightly whether a magnet has a net moment or is an antiferromagnet in 4 of 7, gave moments to 7 of 18 that have no magnetic order, and made weak magnets' moments several times too large."}, "notes": ["The moments are spins alone, and a site's is that within a sphere whose radius is about 0.4 of its atom's shortest bond.", "A label such as Ti2 counts that element's sites, in the structure's order.", "r²SCAN can give a metal moments that are too large, or that the real one lacks, and can choose the wrong order."], "caution": "Some of these results are doubtful; see the notes after them.", "structure": {"origin_choice": 2, "cell": {"a": 3.119, "c": 13.92}, "sites": [["Ti", "2c", 0.25, 0.25, 0.0609], ["Ti", "2c", 0.25, 0.25, 0.6459], ["Cu", "2c", 0.25, 0.25, 0.2549], ["Cu", "2c", 0.25, 0.25, 0.4556], ["Cu", "2c", 0.25, 0.25, 0.8357]], "relaxed_in": "r²SCAN", "starting_structure": "a measured one from the Crystallography Open Database"}, "values": {"magnetic_order": "antiferromagnetic", "kind_of_order_is_decided_in_this_method": true, "net_moment_μB_per_formula_unit": 0.0, "site_moments_μB": {"Ti2": [0.41, -0.41], "Cu2": [0.03, -0.03]}, "list_of_orders": [{"order": "the ground state's order (spins opposed in none of the Ti2–Ti2 pairs at 3.12 Å, all at 4.62 Å and none at 10.10 Å)", "energy_meV_per_magnetic_atom": -5.6}, {"order": "spins opposed in none of the Ti2–Ti2 pairs at 3.12 Å, all at 4.62 Å and all at 10.10 Å", "energy_meV_per_magnetic_atom": -4.5}, {"order": "parallel spins", "energy_meV_per_magnetic_atom": 0}, {"order": "spins opposed in none of the Ti2–Ti2 pairs at 3.12 Å, none at 4.62 Å and all at 10.10 Å", "energy_meV_per_magnetic_atom": 0.1}]}, "ground_state": {"method": "r²SCAN", "program": "dft", "energy_above_hull_meV_per_atom": 2}, "notes_on_the_results": {"notes": ["By their coarse meshes of k-points, the list's energies can be several meV off.", "Learned potentials relaxed some other structures of this formula and put them higher, and DFT didn't calculate them, so one may still be lower.", "Spins are parallel out to 4.41 Å, and opposed in all of the Ti2–Ti2 pairs at 4.62 Å and in none at 6.24 Å. The spins form (001) layers 4.1 to 9.9 Å apart, two up and two down.", "This is the lowest state found from nine collinear starts. The list's distances and energies, per magnetic atom, are from rougher runs with fewer k-points, on the structure relaxed from parallel spins. With the full k-points, and relaxed only where that promised a gain, this state lies 6.5 meV per magnetic atom below parallel spins. The list leaves out further states, from +13.4 up. The atoms that count as magnetic here are half of the Ti."]}}